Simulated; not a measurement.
{"formula": "GeClF", "space_group": "P1", "property": "refractive index and optical absorption", "method": {"name": "r²SCAN+rVV10 by independent particles, moved to HSE06's gap, without excitons, local fields, phonons or spin–orbit coupling", "program": "dft", "known_error": "In our tests on 54 crystals with direct gaps over 1.2 eV, it missed the refractive index measured below the gap by 3% on average, while Abbe numbers were about a quarter too high, and absorption near the edge was often only half the measured."}, "notes": ["Local fields would lower the index and the absorption most for light polarised perpendicular to its chains.", "The onsets rest on HSE06's gap, which is too narrow in such halides, and leave out excitons, which lower a real edge and so take back part of that error. In our tests on five, that gap lay from 1.5 eV under the measured edge of absorption to 0.3 above it.", "Coordinates of k are in the reciprocal axes of the conventional cell.", "The remaining notes are on the crystal's structure and ground state.", "The gap of a halide in r²SCAN+rVV10 is typically 25 to 35% too narrow, by our tests."], "caution": "The crystal's structure or ground state is in some doubt; see the notes after the results.", "structure": {"cell": {"a": 4.489, "b": 5.408, "c": 5.869, "alpha": 80.05, "beta": 87.55, "gamma": 66.63}, "sites": [["Ge", "1a", 0, 0, 0], ["Ge", "1a", 0.4469, 0.253, 0.5125], ["Cl", "1a", 0.2869, 0.5602, -0.0482], ["Cl", "1a", 0.6979, 0.8428, 0.3338], ["F", "1a", 0.1023, 0.1573, 0.5894], ["F", "1a", 0.6467, 0.0129, 0.8075]], "relaxed_in": "r²SCAN+rVV10", "starting_structure": "a calculated one from the Alexandria database"}, "values": {"refractive_index_at_long_wavelengths": 1.89, "electronic_permittivity": 3.56, "refractive_index_at_589_nm": 1.94, "refractive_index_at_589_nm_by_polarisation": {"at 26° from a": 1.81, "at 47° from c": 1.91, "at 47° from b": 2.08}, "birefringence_at_long_wavelengths": 0.243, "birefringence_at_589_nm": 0.275, "abbe_number": 25, "onset_of_direct_absorption_at_1_per_μm_eV": 5.22, "onset_above_band_gap_eV": 0.05, "onset_of_direct_absorption_at_10_per_μm_eV": 5.28, "direct_absorption_at_589_nm_per_μm": 0, "efficiency_of_an_ideal_solar_cell_0.5_μm_thick_by_direct_absorption_percent": 0.0}, "ground_state": {"method": "r²SCAN+rVV10", "program": "dft", "energy_above_hull_meV_per_atom": 33, "magnetic_order": "none"}, "notes_on_the_results": {"notes": ["Every transition is moved up by 0.72 eV, which makes the least direct gap 5.22 eV, as in HSE06. The band gap in HSE06 is 5.17 eV, and without phonons nothing is absorbed between the two.", "The transition across r²SCAN+rVV10's least direct gap, at a point near k = (0.43, 0.33, 0.55), is allowed: its Kane energy 2|p|²/m is 1.27 eV, as a mean over polarisations.", "The polarisations' onsets lie close together: their spread, from where one reaches 1 per μm to where all do, is 0.03 eV.", "Up to 12 eV, the mean ε₂, smoothed by 0.1 eV, has peaks of 6.2 at 6.0 eV, 5.4 at 6.8 eV and 2.4 at 10.0 eV.", "The remaining notes are on the crystal's structure and ground state.", "The crystal's relaxation moved far from the starting structure."]}, "run_times": {"this_property": ["HSE06 single point with band energies (6 atoms, 48 k-points, bands at 11 k-points): 16 s on 16 vCPUs (Intel Xeon).", "r²SCAN+rVV10 single point with independent-particle optics (6 atoms, 140 k-points, 53 bands, k·p interpolation between the k-points): 30 s on 4 vCPUs (Intel Xeon).", "r²SCAN+rVV10 single point with independent-particle optics (6 atoms, 140 k-points, 1 k-point for the optics, 15 empty bands): 23 s on 4 vCPUs (Intel Xeon).", "Together these used 7.8 vCPU-minutes."]}}